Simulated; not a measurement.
{"formula": "Cr", "space_group": "Im-3m", "property": "sound speeds, the Debye temperature, and rough estimates of the thermal conductivity", "method": {"name": "Christoffel's equation for sound, starting from the crystal as relaxed in PBE+D3", "program": "dft", "run_in": "PBE+D3", "by_quantity": ["Debye temperature, longitudinal speed of sound, transverse speed of sound: PBE+D3, from the elastic constants"], "in_general": "The elastic constants, from strained cells in the ground state's own method, give the speeds and the Debye temperature. Cahill's model gives the conductivity of a glass, and Slack's formula a rough one for the crystal, with no scattering calculated and the anharmonicity guessed from Poisson's ratio. In our test on 51 measured crystals, with r²SCAN's elastic constants, Slack's was typically off by a factor of 2.6, either way. The ground state's own program gives the stresses. Our own scripts fit the elastic constants to them, and apply the published formulas."}, "structure": {"cell": {"a": 2.832}, "sites": [["Cr", "2a", 0, 0, 0]], "relaxed_in": "PBE+D3", "starting_structure": "a measured one from the Crystallography Open Database"}, "values": {"longitudinal_sound_speed_of_a_polycrystal_in_km/s": 7.29, "shear_sound_speed_of_a_polycrystal_in_km/s": 4.26, "Debye_mean_of_the_sound_speeds_in_km/s": 4.68, "highest_sound_speed_in_any_direction_in_km/s": 8.0, "lowest_sound_speed_in_any_direction_in_km/s": 3.75, "acoustic_impedance_of_a_polycrystal_in_MRayl": 55.4, "Debye_temperature_from_the_elastic_constants_in_K": 619, "least_lattice_thermal_conductivity_at_300_K_by_Cahill's_model_in_W/(m_K)": 1.36, "lattice_thermal_conductivity_at_300_K_by_Slack's_formula_in_W/(m_K)": null}, "notes_on_the_results": {"notes": ["Sound, from the elastic constants by the DFT code's PBE+D3: in a polycrystal 7.29 km/s lengthwise and 4.26 in shear, from a bulk modulus of 220 GPa, a shear modulus of 138 GPa and a density of 7.60 g/cm³. Its acoustic impedance is 55.4 MRayl.", "The three waves' speeds in km/s are 8.00, 3.75 and 3.75 along a. Over all directions they range from 3.75 to 8.00.", "Debye temperature: 619 K, from a mean speed of 4.68 km/s, which is over the single crystal's directions and weights the slowest waves most.", "Cahill's model gives 1.36 W/(m K) at 300 K for the conductivity that its lattice would have as a glass, which is roughly the least that it could have.", "In PBE+D3 it is a metal, whose electrons carry and scatter heat, so Slack's estimate is left out."]}, "run_times": {"this_calculation": ["PBE+D3 relaxation in a fixed cell for the elastic constants, 2 runs (2 atoms, 29×29×29 k-mesh, spin-polarised, 1 step): 12 to 19 s each on 16 vCPUs.", "PBE+D3 relaxation in a fixed cell for the elastic constants (2 atoms, 29×29×29 k-mesh, spin-polarised, 1 step): 13 s on 4 vCPUs (AMD EPYC).", "Together these used 9.1 vCPU-minutes."]}}